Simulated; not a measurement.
{"formula": "Rb4Y3PuO8", "space_group": "R-3m", "property": "Bader charges", "method": {"name": "r²SCAN+U (U = 1 eV on Pu), with Bader's analysis of the density", "program": "our DFT code", "known_error": "In our tests on over 100 crystals, our DFT code's and VASP's mean charges of an element differed by 0.01 e in the median, and by about 0.3 e at most, in perchlorates, where our DFT code's match a calculation with all the electrons."}, "notes": ["A Bader charge is not an oxidation state: in a salt it's usually smaller, and in an alloy it also counts how the atoms share the space.", "Our own script averages the atoms' charges, and gives any maximum of the density on a bond between two like atoms of a non-metal or metalloid to those atoms.", "The values leave out spin–orbit coupling.", "The remaining notes are on the crystal's structure and ground state.", "With spin–orbit coupling a gap in r²SCAN+U is usually too narrow, so it needn't be nearer the real one than the gap without.", "r²SCAN+U can choose the wrong magnetic order, or give one to a crystal that really has none."], "caution": "The crystal's structure or ground state is in some doubt; see the notes after the results.", "values": {"mean_charges_e": {"Rb": 0.8, "Y": 2.17, "Pu": 2.01, "O": -1.47}, "mean_basin_volumes_Å3": {"Rb": 23.3, "Y": 13.0, "Pu": 18.6, "O": 16.1}}, "structure": {"cell": {"a": 7.041, "c": 19.526}, "sites": [["Rb", "3a", 0, 0, 0], ["Rb", "9e", 0.5, 0, 0], ["Y", "9d", 0.5, 0, 0.5], ["Pu", "3b", 0, 0, 0.5], ["O", "6c", 0, 0, 0.2255], ["O", "18h", 0.1625, 0.8375, 0.1077]], "relaxed_in": "r²SCAN+U (U = 1 eV on Pu)", "starting_structure": "a calculated one from the Alexandria database"}, "ground_state": {"method": "r²SCAN+U", "program": "our DFT code", "energy_above_hull_meV_per_atom": 0, "magnetic_order": "ferromagnetic", "kind_of_order_is_decided_in_this_method": false}, "notes_on_the_results": {"notes": ["The remaining notes are on the crystal's structure and ground state.", "The ground state's moments on plutonium are the spins alone, without the orbital moments that spin–orbit coupling brings. The real moments on plutonium, and their order, may be quite different, or they may vanish.", "The magnetic order is undecided, since the lowest states are too close to rank with confidence. The spins lie 7.0 Å or more apart and hardly couple, so they would be paramagnetic at all but the lowest temperatures.", "The gap depends on the order: in r²SCAN+U and on the same k-points, another state, with opposed spins and no net moment, has a gap that is 0.12 eV wider."]}, "run_times": {"this_property": ["Our DFT code, r²SCAN+U single point with Bader charges (16 atoms, 144 k-points, spin-polarised): 53 s on 16 vCPUs (Intel Xeon)."]}}